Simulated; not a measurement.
{"reaction": "[RuF(OH)(H₂O)₄]²⁺ + H⁺ + e⁻ ⇌ [RuF(H₂O)₅]²⁺", "what": "Reduction of Ru(IV) with 1 × fluoride, at a net charge of +2, to Ru(III), with a proton for each electron", "ligand": {"name": "fluoride", "as_a_neutral_molecule": "HF", "SMILES_without_its_movable_protons,_and_with_its_donors_numbered": "[F-:1]"}, "about": "An equilibrium in water at 25 °C and infinite dilution, of the sort that decides what wet etches, cleans and polishes dissolve and keep in solution. A complex here has one central atom, and is given in its lowest form found, with whatever number of bound waters that has. Ions and ligands are crossed to fill series, so many of these species would really precipitate, polymerise or react further, or form too slowly to be seen, and none of that is considered.", "series": ["Reduction of M(IV) with 1 × fluoride, at a net charge of +2, to M(III), with a proton for each electron", "Reduction of Ru(IV) with 1 × L, at a net charge of +2, to Ru(III), with a proton for each electron", "Reduction of Ru(IV) with n × fluoride, at a net charge of +2, to Ru(III), with a proton for each electron", "Reduction of Ru(IV) with 1 × fluoride, at a net charge of q, to Ru(III), with a proton for each electron"], "method": {"solvent": "There are two models of the water, both inside a continuum. The fuller one gives each solute 12 explicit outer waters, beyond any that are bound to its centre. The other has no outer waters. The continuum has no hydrogen bonds, and hydrates small or highly charged ions too weakly, so without outer waters a reaction that neutralises charge is often too favourable by many powers of ten.", "structures": "The learned potential OrbMol-v2, with a cheap continuum and corrections from DFT, searched the number of bound waters, the donors, the protons' places, the shape and the conformation. The lowest forms were then relaxed in B3LYP-D4 by PySCF, in C-PCM water with SMD's radii, with def2-SVP on H to F, def2-TZVP on heavier atoms (less the main groups' f functions), and diffuse functions on N, chalcogens and halogens. They were ranked by their free energy in ωB97M-V, the main method, less 8 kJ/mol for each bound water, which is our estimate of its gain from outer waters. The lowest was given outer waters, as were any close second and any likely form with one or two more bound waters, which may last only among outer ones. The lowest of those was then taken, by that method and the potential's vibrations, or by DFT's own where those were in doubt. It's used in every method. The model with no outer waters uses the form from which that cluster was begun, which needn't be its own lowest. Except under its clusters, a species is described below as it is with no outer waters.", "outer_waters": "The learned potential searched about 250 arrangements of the outer waters on that form, and B3LYP-D4 relaxed the whole of the likeliest cluster in which the solute keeps its protons and ligands. Its vibrations are from one-sided differences of DFT's forces, less the potential's estimate of their anharmonic error. A solute X has the chemical potential of X(H₂O)₁₂, less that of (H₂O)₁₂ at a twelfth of the liquid's concentration. One minimum so stands for the liquid's many arrangements. Bound waters may come off as it relaxes, which leaves more than 12 outer ones, and those further ones are subtracted at water's own chemical potential. The solute's conformation isn't searched again among the waters, so it may keep an inner hydrogen bond that they would really open. A free ligand, or an ion with only water's ligands, usually has the mean of two or three independent searches. Any CCSD(T) value with outer waters is ωB97M-V's, plus what CCSD(T) changes in the reaction without them, in which each proton is for this counted as H₃O⁺ less H₂O. There is none if a species has another form among the waters.", "free_energies": "All methods share the terms for nuclear motion: a rigid rotor with B3LYP-D4's unscaled harmonic vibrations, from differences of its forces, with Grimme's free-rotor entropy for modes under about 100 cm⁻¹. Small imaginary wavenumbers, which waters' nearly free turns often give, count as real. The terms include the spin's multiplicity and the symmetry number, which for a complex and its clusters is that of its donors on the nearest ideal polyhedron, halved if it's chiral and its ligand isn't. A linear complex has the whole molecule's, if that is larger. Other forms, conformers and orbital degeneracy aren't counted. Solutes are at 1 mol/L, and water is the pure liquid.", "energies": "Final energies are single points by PySCF, in the def2-TZVPD basis with density fitting, in SMD's continuum of water at 25 °C, with SMD18's radii for Br and I and at least 2 Å for each metal. Elements past Kr have def2's scalar-relativistic core potentials, and there is no other relativity, no spin–orbit coupling and no counterpoise correction. The second continuum is C-PCM, with 1.2 times the van der Waals radii (1.32 Å for H, and at least 2.4 Å for metals) and no surface tensions. The values in a vacuum are on the same structures. There most ions with two or more negative charges don't bind their last electrons, which only the basis holds in. Open shells are unrestricted. Several fillings of the centre's open shell were tried where its levels lie close.", "water": "With outer waters, a water molecule's chemical potential is the step from (H₂O)₁₂ to (H₂O)₁₃, by the means of about 16 searches of each. Without them, it's that of one molecule in the continuum, at 55.34 mol/L.", "electrons": "The electron is at the standard hydrogen electrode, with H₂ gas at 1 bar calculated in the same method.", "properties": "Charges, spins and Wiberg's bond orders are of ωB97M-V's orbitals in SMD, in intrinsic atomic orbitals that are built on the free atoms' Hartree–Fock orbitals. The frontier levels are that calculation's too, where the lowest empty one is often a diffuse state, and the dipole is about the centre of mass.", "tests": "Of 464 species that were searched again with twice the starts, 13 came out over 14 kJ/mol lower with outer waters, which is 2.5 powers of ten in a constant, and 13 as much higher. The largest fall was 25 kJ/mol. Of 925 searches of outer waters on ions that had several, 1 ended over 25 kJ/mol above their middle one, or the lower of two. Such a stray is left out, but wouldn't be noticed in a complex with a ligand, which nearly always has only one. In 189 reactions with no outer waters, ωB97M-V/def2-QZVPPD was 2.9 kJ/mol from the main method on average (4.2% of their free energies' mean size). In 189 reactions with no outer waters, ωB97M-V by Psi4 was 0.9 kJ/mol from the main method on average (1.3% of their free energies' mean size).", "runs": "The runs below include those on rival forms, whose warnings needn't apply to the forms that are used."}, "results": [{"model": "with 12 outer waters", "equation": "[RuF(OH)(H₂O)₄]²⁺ + H⁺ + e⁻ ⇌ [RuF(H₂O)₅]²⁺", "known_error": "Against 76 potentials that were measured, or follow from measured constants, ωB97M-V's values with 12 outer waters were 0.20 V off on average (34% of their mean size), with a mean error of +0.12. The other methods' average misses were: PBE0-D3(BJ) 0.19, r²SCAN-D4 0.31, CCSD(T) 0.08 (on 12). Between like-charged cases that differ only in the ion or the ligand, the 104 changes were off by 35% of their measured mean size, and 96% of the 83 of 0.2 V or more had the right sign. Within one oxidation state, the 46 changes were off by 14% of their measured mean size, and 100% of the 35 of 0.2 V or more had the right sign. The check of ωB97M-V, whose marks were 0.3 V, 50% and 85%, was passed. For the 7 with this case's charges, the mean error was +0.11, with a standard deviation of 0.21. Too few have this ion or this ligand to give an error for those.", "scatter": "Independent searches of one solute's outer waters scatter by about 6 kJ/mol, which here is a standard deviation of about 0.08 in the value.", "standard potential against the hydrogen electrode, in V": {"ωB97M-V": 1.43, "PBE0-D3(BJ)": 1.13, "r²SCAN-D4": 0.63}, "agreement": "The 3 methods agree in sign, and span 0.80, or 56% of ωB97M-V's value. They share the structures and the model of the water, whose errors aren't in that spread."}, {"model": "with no outer waters", "equation": "[RuF(OH)(H₂O)₄]²⁺ + H⁺ + e⁻ ⇌ [RuF(H₂O)₅]²⁺", "known_error": "Against 76 potentials that were measured, or follow from measured constants, ωB97M-V's values with no outer waters were 0.47 V off on average (83% of their mean size), with a mean error of +0.43. The other methods' average misses were: PBE0-D3(BJ) 0.36, r²SCAN-D4 0.27, LC-ωPBE-D3(BJ) 0.44, CCSD(T) 0.29 (on 12). Between like-charged cases that differ only in the ion or the ligand, the 104 changes were off by 29% of their measured mean size, and 99% of the 83 of 0.2 V or more had the right sign. Within one oxidation state, the 46 changes were off by 18% of their measured mean size, and 100% of the 35 of 0.2 V or more had the right sign. The check of ωB97M-V, whose marks were 0.3 V, 50% and 85%, was missed. For the 7 with this case's charges, the mean error was +0.40, with a standard deviation of 0.06. Too few have this ion or this ligand to give an error for those.", "standard potential against the hydrogen electrode, in V": {"ωB97M-V": 1.6, "PBE0-D3(BJ)": 1.28, "r²SCAN-D4": 0.8, "LC-ωPBE-D3(BJ)": 1.51}, "agreement": "The 4 methods agree in sign, and span 0.80, or 50% of ωB97M-V's value. They share the structures and the model of the water, whose errors aren't in that spread.", "in_another_continuum": {"ωB97M-V in C-PCM": 1.87}}], "change_per_unit_of_pH_V": -0.059, "free_energy's_parts_kJ_per_mol, with H₂ as the reductant": {"ωB97M-V energy in a vacuum": -234.1, "ωB97M-V SMD solvation": 59.8, "B3LYP-D4 nuclear motion, with spin and symmetry": 19.8, "total with no outer waters": -154.5, "ωB97M-V change to the model with outer waters": 17.0, "total with 12 outer waters": -137.5}, "species": [{"species": "[RuF(OH)(H₂O)₄]²⁺", "spin": "triplet", "spins_tried": ["triplet", "singlet"], "ωB97M-V_⟨S²⟩": 2.008, "coordination_number": 6, "shape": "octahedral", "opposite_each_other": ["F and OH", "H₂O and H₂O", "H₂O and H₂O"], "bonds_to_the_centre": [{"donor": "F", "B3LYP-D4_lengths_Å": [1.903], "ωB97M-V_bond_orders": [0.57]}, {"donor": "OH", "B3LYP-D4_lengths_Å": [1.858], "ωB97M-V_bond_orders": [0.94]}, {"donor": "H₂O", "B3LYP-D4_lengths_Å": [2.034, 2.034, 2.052, 2.053], "ωB97M-V_bond_orders": [0.4, 0.4, 0.38, 0.38]}], "ωB97M-V_charges_e": {"Ru": 1.76, "F": -0.58, "H₂O, on average": 0.28, "OH": -0.29}, "ωB97M-V_spin_on_the_centre": 1.56, "most_positive_proton": {"on": "O", "ωB97M-V_charge_e": 0.463, "B3LYP-D4_bond_length_Å": 0.976}, "ωB97M-V_levels_eV": {"highest filled": -11.179, "lowest empty": -2.387}, "ωB97M-V_dipole_D": 10.32, "ωB97M-V_SMD_solvation_energy_kJ_per_mol": -1095.6, "B3LYP-D4_zero_point_energy_kJ_per_mol": 319.7, "symmetry_number": 4, "searched": {"relaxations by the learned potential": 264, "constitutions ranked by DFT": 19, "forms that DFT began to relax": 12}, "other_forms": [{"form": "[RuF(OH)(H₂O)₄]²⁺", "spin": "singlet", "shape": "octahedral", "donors": {"F": 1, "H₂O": 4, "OH": 1}, "free_energy_above_it_with_no_outer_waters_kJ_per_mol": {"ωB97M-V": 29.7, "PBE0-D3(BJ)": 42.9, "r²SCAN-D4": 46.1, "LC-ωPBE-D3(BJ)": 44.4}}], "B3LYP-D4_harmonic_wavenumbers_cm⁻¹": "132 162 179 190 204 214 225 236 244 248 270 309 311 329 438 446 451 455 562 572 609 633 667 677 830 833 954 981 1023 1613 1651 1672 1705 3671 3678 3682 3687 3699 3748 3751 3754 3759", "B3LYP-D4_atoms_Å": "Ru 0.000 0.000 0.000; F -1.611 0.252 -0.980; O -0.058 -1.987 -0.433; O -0.002 1.997 0.389; O 1.574 -0.246 0.956; O -1.170 -0.321 1.656; O 1.003 0.352 -1.755; H 1.551 1.159 -1.771; H -0.176 -2.598 0.319; H 0.758 2.510 0.053; H 0.667 -2.337 -0.984; H -1.120 -1.217 2.040; H -1.039 0.305 2.394; H -0.147 2.267 1.316; H 1.572 -0.377 -2.067; H 1.980 0.534 1.380", "its_clusters_with_outer_waters": [{"hydrogen_bonds_given_to_the_outer_waters": 9, "hydrogen_bonds_taken_from_them": 1, "ωB97M-V_charge_on_them_e": 0.75, "B3LYP-D4_bonds_to_the_centre_Å": {"F": [1.919], "OH": [1.862], "H₂O": [2.03, 2.044, 2.046, 2.056]}, "ωB97M-V_chemical_potential_less_that_with_no_outer_waters_kJ_per_mol": -95.7}], "the_first_cluster's_B3LYP-D4_atoms_Å": "Ru 0.000 0.000 0.000; F -0.782 0.541 -1.667; O 0.136 -1.905 -0.730; O -0.199 1.934 0.670; O 0.793 -0.477 1.616; O -1.858 -0.418 0.704; O 1.864 0.392 -0.747; H 2.293 1.145 -0.245; H -0.396 -2.532 -0.159; H 0.698 2.333 0.845; H 1.096 -2.199 -0.768; H -1.926 -1.394 0.946; H -2.090 0.165 1.487; H -0.748 1.948 1.502; H 2.436 -0.425 -0.721; H 0.270 -0.440 2.470; O 2.284 -2.731 2.032; H 3.022 -2.577 2.667; H 1.846 -1.856 1.908; O -1.551 -2.982 1.003; H -2.241 -3.666 0.813; H -1.114 -3.219 1.857; O -3.921 2.830 3.661; H -4.531 2.357 4.249; H -3.606 3.580 4.190; O 4.379 -2.445 3.810; H 4.140 -1.977 4.626; H 5.128 -1.942 3.453; O -1.891 1.332 2.650; H -2.626 1.853 3.061; H -1.496 0.764 3.342; O 3.175 4.731 -0.650; H 3.162 5.543 -0.119; H 4.083 4.675 -0.988; O 4.334 -3.513 -2.363; H 5.285 -3.393 -2.205; H 4.202 -4.474 -2.324; O 2.746 -2.127 -0.641; H 3.341 -2.650 -1.234; H 2.840 -2.479 0.273; O -0.450 -0.675 3.967; H -0.419 -1.661 3.895; H 0.158 -0.449 4.688; O 2.396 2.532 0.702; H 2.718 3.353 0.242; H 2.914 2.452 1.519; O -3.486 -4.794 0.372; H -3.145 -5.680 0.174; H -4.141 -4.937 1.074; O -0.106 -3.316 3.298; H 0.812 -3.272 2.931; H -0.135 -4.096 3.873"}, {"species": "[RuF(H₂O)₅]²⁺", "spin": "doublet", "spins_tried": ["doublet"], "ωB97M-V_⟨S²⟩": 0.752, "coordination_number": 6, "shape": "octahedral", "opposite_each_other": ["F and H₂O", "H₂O and H₂O", "H₂O and H₂O"], "bonds_to_the_centre": [{"donor": "F", "B3LYP-D4_lengths_Å": [1.927], "ωB97M-V_bond_orders": [0.55]}, {"donor": "H₂O", "B3LYP-D4_lengths_Å": [2.039, 2.04, 2.062, 2.091, 2.094], "ωB97M-V_bond_orders": [0.39, 0.39, 0.35, 0.34, 0.33]}], "ωB97M-V_charges_e": {"Ru": 1.47, "F": -0.62, "H₂O, on average": 0.23}, "ωB97M-V_spin_on_the_centre": 0.9, "most_positive_proton": {"on": "O", "ωB97M-V_charge_e": 0.455, "B3LYP-D4_bond_length_Å": 0.974}, "ωB97M-V_levels_eV": {"highest filled": -10.021, "lowest empty": -1.236}, "ωB97M-V_dipole_D": 13.14, "ωB97M-V_SMD_solvation_energy_kJ_per_mol": -1035.8, "B3LYP-D4_zero_point_energy_kJ_per_mol": 342.5, "symmetry_number": 4, "searched": {"relaxations by the learned potential": 396, "constitutions ranked by DFT": 9, "forms that DFT began to relax": 10}, "B3LYP-D4_harmonic_wavenumbers_cm⁻¹": "85 122 138 147 161 169 175 190 195 197 204 214 232 237 385 427 431 436 439 474 514 531 552 614 628 758 778 790 817 839 1588 1590 1596 1601 1608 3694 3699 3704 3709 3711 3773 3774 3775 3778 3784", "B3LYP-D4_atoms_Å": "Ru 0.000 0.000 0.000; F 0.040 1.657 -0.983; O 1.775 -0.595 -0.938; O 1.028 0.889 1.520; O -1.031 -0.878 -1.526; O -0.057 -1.779 1.042; O -1.825 0.566 0.850; H 2.372 0.144 -1.155; H 0.778 -2.264 1.173; H 0.556 1.022 2.363; H -0.585 -1.602 -2.003; H -2.128 1.435 0.528; H -0.542 -1.802 1.886; H -1.943 -1.166 -1.339; H 1.912 0.536 1.730; H -1.807 0.640 1.821; H 2.312 -1.226 -0.427", "its_clusters_with_outer_waters": [{"hydrogen_bonds_given_to_the_outer_waters": 10, "hydrogen_bonds_taken_from_them": 2, "ωB97M-V_charge_on_them_e": 0.78, "B3LYP-D4_bonds_to_the_centre_Å": {"F": [1.979], "H₂O": [2.029, 2.031, 2.043, 2.093, 2.126]}, "ωB97M-V_chemical_potential_less_that_with_no_outer_waters_kJ_per_mol": -78.7}], "the_first_cluster's_B3LYP-D4_atoms_Å": "Ru 0.000 0.000 0.000; F -0.006 1.504 -1.287; O 1.497 -1.021 -1.112; O 1.423 0.937 1.101; O -1.454 -0.921 -1.078; O -0.017 -1.559 1.320; O -1.534 0.963 1.049; H 2.246 -0.424 -1.422; H 0.874 -1.963 1.470; H 1.207 1.250 2.023; H -1.134 -1.648 -1.682; H -1.298 1.901 1.303; H -0.490 -1.347 2.177; H -2.272 -1.220 -0.574; H 2.357 0.581 1.089; H -1.687 0.484 1.905; H 1.933 -1.675 -0.515; O -3.647 -1.609 0.191; H -3.656 -1.890 1.135; H -4.168 -2.276 -0.281; O -0.173 -2.572 -2.715; H 0.622 -2.156 -2.319; H -0.116 -3.510 -2.475; O -3.764 -2.290 2.901; H -4.623 -2.049 3.283; H -3.642 -3.226 3.127; O 0.895 1.953 3.500; H 1.668 2.364 3.917; H 0.439 1.444 4.213; O 3.889 -0.039 0.906; H 3.988 0.178 -0.056; H 4.617 0.400 1.371; O -1.588 -0.657 3.188; H -2.385 -1.224 3.289; H -1.304 -0.327 4.070; O 2.197 2.894 -1.775; H 1.345 2.441 -1.560; H 2.391 3.447 -1.004; O -0.860 3.389 1.925; H -0.186 3.038 2.552; H -0.359 3.912 1.280; O -0.478 0.508 5.410; H 0.052 -0.054 5.998; H -1.038 1.037 6.001; O 5.043 0.077 -3.955; H 4.792 -0.734 -4.424; H 5.990 -0.030 -3.773; O 3.539 0.534 -1.702; H 3.165 1.449 -1.779; H 4.082 0.368 -2.509; O 2.509 -2.386 1.047; H 2.965 -3.232 1.172; H 3.180 -1.674 1.164"}], "run_times": ["a search by a learned potential (OrbMol-v2, with a cheap continuum), with single points and forces by B3LYP-D4 in C-PCM water in PySCF, 3 runs (17 to 19 atoms): 176 to 390 s each on 8 vCPUs (AMD EPYC).", "relaxation of the likeliest forms by B3LYP-D4 in C-PCM water, in PySCF, 5 runs (16 to 19 atoms): 106 to 825 s each on 8 vCPUs (AMD EPYC, Intel Xeon).", "a search by a learned potential (OrbMol-v2, with a cheap continuum), with single points by B3LYP-D4 in C-PCM water in PySCF, 3 runs (3 to 17 atoms): 18 to 152 s each on 8 vCPUs (AMD EPYC).", "relaxation of the likeliest forms by B3LYP-D4 in C-PCM water, in PySCF (3 atoms): 17 s on 4 vCPUs (AMD EPYC).", "vibrations by B3LYP-D4 in C-PCM water, in PySCF, 2 runs (2 to 3 atoms): 5 to 7 s each on 4 vCPUs (AMD EPYC).", "def2-TZVPD single points in PySCF, in four functionals in SMD water, and in ωB97M-V also in C-PCM and a vacuum, 11 runs (2 to 19 atoms): 5 to 641 s each on 4 vCPUs (AMD EPYC, Intel Xeon).", "vibrations by B3LYP-D4 in C-PCM water, in PySCF, 3 runs (16 to 17 atoms): 233 to 300 s each on 16 vCPUs (AMD EPYC).", "a search of outer waters by a learned potential (OrbMol-v2, with a cheap continuum), 2 runs (52 to 53 atoms): 607 to 890 s each on 32 vCPUs (AMD EPYC, Intel Xeon).", "relaxation with outer waters by B3LYP-D4 in C-PCM water, in PySCF, 2 runs (52 to 53 atoms): 639 to 1,074 s each on 16 vCPUs (AMD EPYC, Intel Xeon).", "vibrations with outer waters by B3LYP-D4 in C-PCM water, in PySCF, 6 runs (52 to 53 atoms): 1,279 to 2,060 s each on 32 vCPUs (AMD EPYC, Intel Xeon).", "def2-TZVPD single points in PySCF, in three functionals in SMD water, 2 runs (52 to 53 atoms): 1,606 to 1,653 s each on 16 vCPUs (AMD EPYC).", "relaxation by B3LYP-D4 in C-PCM water, in PySCF (2 atoms): 17 s on 4 vCPUs (AMD EPYC)."]}